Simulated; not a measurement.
{"property": "formation energy and charge levels of a defect in a 2D semiconductor or insulator", "host": "monolayer arsenene (buckled honeycomb)", "formula": "As", "defect": "Ge on a site of As", "symbol": "Ge_As", "series": ["Atoms on a site of As, in monolayer arsenene, with what is put in changing", "Monolayers with Ge on the site of an atom, with the host changing"], "method": "Plane-wave PAW DFT in our DFT code, on a free-standing monolayer that repeats only in its plane, with no symmetry and no vibrations. r²SCAN+rVV10 made 61 rough relaxations in a cell of 32 sites at one k-point, from different sites, remade bonds, random moves and net spins, and from the lowest neutral shapes among 120 relaxations in a learned potential. The search had no starts from the learned potential PET-MAD. In 3,051 other cases its starts gave a neutral form over 0.1 eV (4% of a typical gap) below the other first starts' in 1.0%, and such a form of another defect in 2.4%. That test covered only neutral states. r²SCAN+rVV10 relaxed the lowest few at each charge in the main cell of 72 sites at Γ, and HSE06, which has no dispersion here, relaxed the lowest few of those, and each charge's shape at the next. r²SCAN+rVV10 also tried HSE06's lowest. rev-vdW-DF2 relaxed only r²SCAN+rVV10's lowest, or failing that HSE06's. Each of these three functionals has its own lattice, which is held. Forces were brought under 0.025 eV/Å. The charges from −2 to +2 were tried. The screened hybrid is a single point on HSE06's structure. It is r²SCAN with a share of exact exchange that follows the sheet's calculated screening, from 8% at short range to 100% at long range. Spin–orbit coupling is only in the values that name it, which are single points with any moment along the normal. Each listed charge's lowest state in the main cell was tested by our DFT code's search for lower electronic states. A charged cell is corrected to a lone defect by our own form of the dielectric-slab correction (after Komsa and others, Phys. Rev. X 4, 031044), with r²SCAN+rVV10's static polarisabilities and the far atoms' potentials.", "lab_check_and_known_error": "This kind missed its lab check for levels, sites and ionisation energies, and passed it for the type of doping. The levels were measured by tunnelling in Mo and W dichalcogenides on substrates, while these sheets are free, and are themselves uncertain by 0.1 to 0.35 eV. With spin–orbit shifts added, HSE06's one-electron levels missed 21 measured depths by 0.30 eV on average (14% of the gap, against a mark of 10%), mostly by being shallower, and ordered 87% of clearly different pairs rightly. Its charge transition levels missed 12 by 0.29 eV (15%), the screened hybrid's by 0.27 (14%), and both ordered only 55% rightly. HSE06 had the measured type of doping in 24 of 26 cases, and the site, shape or spin in 10 of 14, some of them measured on thicker crystals, and two hosts' ionisation energies missed by 3% on average. Before doubtful measurements were set aside those were 25 of 29, 10 of 15 and, for three hosts, 6%. No formation energy was checked against a measurement. In r²SCAN+rVV10, and mostly in Mo and W dichalcogenides, a cell about twice as large moved formation energies and levels by 0.02 eV on average (under 1% of the mean energy or gap), though a shallow carrier's can move by 0.2. In that functional VASP repeated 49 formation energies to 0.02 eV on average (0.7% of their mean size), and 99 levels to under 0.01 eV (0.3% of the gap). In 59 cases from across this kind, a search with three times the starts found an HSE06 state that was over 0.1 eV lower (4% of a typical gap) at 10 of 195 charges, by up to 0.85 eV, though at none in a Mo or W dichalcogenide.", "definitions": "A defect counts as named while its guests stay near their sites and no other atom leaves its own by most of a bond. Other defects of the same atoms, such as swaps, weren't searched in full. Charge transition levels are thermodynamic, between the lowest shapes and spins found at each charge, and include the weakly screened energy of charging a sheet in vacuum. Of the band gaps, only the screened hybrid's and G₀W₀'s have that energy too, so a level just beyond another method's edge (a negative depth) can be inside a free sheet's gap. The screened hybrid's depths can be a few tenths of an eV too large, as its gap is mostly wider than G₀W₀'s and lacks spin–orbit coupling. A substrate or a dielectric would narrow the gap, and make donors and acceptors shallower. A carrier spreads over the cell if its mean weight on the outer half of the atoms is over 60% of that on all. A charge that is only such a carrier isn't counted, and a method that doesn't hold a charge has no value for its levels. A defect that is positive at mid-gap acts as a donor, and one that is negative as an acceptor, while a neutral one may still be a deep trap. There two charges are given where a level lies within 0.1 eV, and a neutral defect's spread carrier counts as given up. The screening length is 2π times the in-plane polarisability. One-electron levels are Kohn–Sham eigenvalues above that method's valence band, aligned by the far atoms with no charge correction. They're among the ten bands on either side of the last filled one, less those that spread over the cell. Without spin or spin–orbit coupling each holds two electrons. HSE06's solid reservoirs have r²SCAN+rVV10's cells, which are scaled to its own minimum unless they hold layers, chains or molecules. In a limit that is rich in one of the host's elements, the monolayer sets the other's, and no further compound is considered. A method in which the monolayer is unstable against its elements has no such limits. Heights count from the bent sheet, and nearest atoms are in Å from the defect's middle, with z along the normal. Moments are Hirshfeld's. A small v is a vacancy.", "notes": ["At the charge +2, r²SCAN+rVV10 didn't hold a further hole at the defect.", "At the charge -2, r²SCAN+rVV10 didn't hold a further electron at the defect."], "host_values": {"lattice_constants_Å": {"HSE06": [3.566], "r²SCAN+rVV10": [3.562], "rev-vdW-DF2": [3.593]}, "bonds_in_HSE06_Å": {"As–As": [2.47]}, "band_gap_eV": {"HSE06": 2.27, "screened hybrid": 3.08, "r²SCAN+rVV10": 1.92, "rev-vdW-DF2": 1.56, "r²SCAN+rVV10 with spin–orbit coupling": 1.8, "G₀W₀ from r²SCAN, on HSE06's structure": 3.05}, "valence_band_from_the_vacuum_eV": {"HSE06": -5.86, "screened hybrid": -6.29, "r²SCAN+rVV10": -5.67, "rev-vdW-DF2": -5.49, "r²SCAN+rVV10 with spin–orbit coupling": -5.54}, "static_screening_length_in_r²SCAN+rVV10_Å": 25.6}, "formation_energy_when_neutral_eV": {"from diamond-structure Ge and solid As (R-3m)": {"HSE06": 1.02, "r²SCAN+rVV10": 0.99, "rev-vdW-DF2": 0.91}, "with As from the monolayer itself": {"HSE06": 0.99, "r²SCAN+rVV10": 1.09, "rev-vdW-DF2": 1.04}}, "charge_with_the_Fermi_level_at_mid_gap": {"HSE06": "0", "screened hybrid": "0", "r²SCAN+rVV10": "0", "rev-vdW-DF2": "0"}, "charges_stable_within_the_gap": {"HSE06": [1, 0, -1], "screened hybrid": [1, 0, -1]}, "charge_transition_levels": [{"transition": "(+1/0)", "from_the_vacuum_eV": {"HSE06": -5.7, "screened hybrid": -5.81, "r²SCAN+rVV10": -5.75, "rev-vdW-DF2": -5.64, "r²SCAN+rVV10 with spin–orbit coupling": -5.75}, "above_the_valence_band_eV": {"HSE06": 0.16, "screened hybrid": 0.48, "r²SCAN+rVV10": -0.08, "rev-vdW-DF2": -0.15, "r²SCAN+rVV10 with spin–orbit coupling": -0.2}, "below_the_conduction_band_eV": {"HSE06": 2.11, "screened hybrid": 2.6, "r²SCAN+rVV10": 2.0, "rev-vdW-DF2": 1.71, "r²SCAN+rVV10 with spin–orbit coupling": 2.0}}, {"transition": "(0/-1)", "from_the_vacuum_eV": {"HSE06": -4.45, "screened hybrid": -4.48, "r²SCAN+rVV10": -4.47, "rev-vdW-DF2": -4.58, "r²SCAN+rVV10 with spin–orbit coupling": -4.47}, "above_the_valence_band_eV": {"HSE06": 1.41, "screened hybrid": 1.82, "r²SCAN+rVV10": 1.19, "rev-vdW-DF2": 0.91, "r²SCAN+rVV10 with spin–orbit coupling": 1.07}, "below_the_conduction_band_eV": {"HSE06": 0.86, "screened hybrid": 1.27, "r²SCAN+rVV10": 0.73, "rev-vdW-DF2": 0.65, "r²SCAN+rVV10 with spin–orbit coupling": 0.73}}], "agreement_of_the_methods": "HSE06, r²SCAN+rVV10 and rev-vdW-DF2 agree on the sign of the formation energy from the elements, and span 0.11 eV, or 11% of the largest. HSE06, screened hybrid, r²SCAN+rVV10 and rev-vdW-DF2 agree on its charge at mid-gap. From the vacuum, the 4 functionals' (+1/0) levels span 0.17 eV, or 7% of HSE06's gap. From the vacuum, the 4 functionals' (0/-1) levels span 0.13 eV, or 6% of HSE06's gap.", "states": [{"charge": 1, "method": "HSE06", "net_spin_μB": 0, "structure": "One Ge lies 1.07 Å inwards from a site of As, with 3 As at 2.38 Å. The sheet bends by 0.4 Å across the cell.", "Bader_charges_e": ["Ge +0.44"], "one_electron_levels_in_the_gap_eV": {"HSE06": ["1.05: empty, 58% on As, 42% on Ge", "2.07: empty, 93% on As, 7% on Ge"], "r²SCAN+rVV10 with spin–orbit coupling": ["0.51 (×2): empty", "1.63 (×2): empty"]}, "charge_correction_eV": 0.73, "nearest_atoms": ["Ge 0.00 0.00 -0.74", "As -2.03 -1.17 -1.19", "As 2.03 -1.17 -1.20", "As 0.00 2.34 -1.20", "As -1.80 3.07 0.32", "As 1.80 3.07 0.33", "As -3.56 0.03 0.33", "As -1.75 -3.09 0.33", "As 3.56 0.03 0.33", "As 1.75 -3.09 0.33"]}, {"charge": 0, "method": "HSE06", "net_spin_μB": 1, "structure": "One Ge lies 0.50 Å inwards from a site of As, with 3 As at 2.45 Å. The sheet bends by 0.2 Å across the cell.", "largest_moments_μB": ["Ge 0.46", "As 0.12", "As 0.12", "As 0.12"], "Bader_charges_e": ["Ge +0.36"], "one_electron_levels_in_the_gap_eV": {"HSE06": ["0.17: up, filled, 65% on As, 35% on Ge", "1.46: down, empty, 62% on As, 38% on Ge"], "r²SCAN+rVV10 with spin–orbit coupling": ["0.03: filled", "0.93: empty"]}, "nearest_atoms": ["Ge 0.00 0.00 -0.05", "As 1.94 -1.12 -1.02", "As -1.94 -1.12 -1.02", "As 0.00 2.25 -1.02", "As 1.78 3.08 0.47", "As -1.78 3.08 0.47", "As 3.56 0.00 0.46", "As -3.56 0.00 0.47", "As 1.78 -3.08 0.47", "As -1.78 -3.08 0.47"]}, {"charge": -1, "method": "HSE06", "net_spin_μB": 0, "structure": "One Ge lies 0.12 Å outwards from a site of As, with 3 As at 2.55 Å.", "Bader_charges_e": ["Ge +0.30"], "one_electron_levels_in_the_gap_eV": {"HSE06": ["0.27 (×2): filled, 92% on As, 8% on Ge", "0.52: filled, 62% on As, 38% on Ge"], "r²SCAN+rVV10 with spin–orbit coupling": ["0.08 (×2): filled", "0.25 (×2): filled", "0.42 (×2): filled"]}, "charge_correction_eV": 0.73, "nearest_atoms": ["Ge 0.00 0.00 0.78", "As -1.78 -1.03 -0.72", "As 1.78 -1.03 -0.72", "As 0.00 2.06 -0.72", "As -1.76 3.09 0.66", "As 1.79 -3.06 0.66", "As 3.55 -0.02 0.66", "As 1.76 3.09 0.66", "As -3.55 -0.02 0.66", "As -1.79 -3.07 0.65"]}], "lowest_neutral_shapes_of_the_search": [{"method": "r²SCAN+rVV10, roughly, in the small cell", "above_the_lowest_eV": 0.0, "net_spin_μB": 1, "structure": "One Ge lies 0.37 Å inwards from a site of As, with 3 As at 2.44 Å."}, {"method": "r²SCAN+rVV10, roughly, in the small cell", "above_the_lowest_eV": 1.39, "net_spin_μB": 1, "structure": "One As lies 1.16 Å outwards and 0.54 Å sideways from a site of As, with 1 Ge at 2.43 Å and 1 As at 2.45 Å. From it, that site's other neighbours are 1 As at 3.66 Å. One Ge lies 0.88 Å inwards and 0.75 Å sideways from a site of As, with 4 As at 2.43, 2.51, 2.59 and 2.75 Å. Those two sites are 2.48 Å apart. The sheet bends by 0.2 Å across the cell."}], "run_times": ["r²SCAN+rVV10 single point in our DFT code (32 atoms): 14 s on 4 vCPUs (AMD EPYC).", "r²SCAN+rVV10 rough relaxations of the search, up to eight in turn, in our DFT code, 16 runs (32 atoms): 51 to 959 s each on 4 vCPUs (AMD EPYC 9755).", "relaxations with a learned potential, and not DFT (32 atoms): 9 s on one shared H100.", "r²SCAN+rVV10 single point in our DFT code, 5 runs (72 atoms): 25 to 125 s each on 16 vCPUs (AMD EPYC, AMD EPYC 9755, Intel Xeon, Intel Xeon 6975P-C).", "r²SCAN+rVV10 relaxation in our DFT code, 6 runs (72 atoms): 83 to 304 s each on 16 vCPUs (AMD EPYC 9755, Intel Xeon 6975P-C).", "HSE06 single point in our DFT code (72 atoms): 18 s on one H200.", "HSE06 relaxation in our DFT code, 7 runs (72 atoms): 13 to 23 s each on one H100.", "HSE06 search for a lower electronic state in our DFT code, 3 runs (72 atoms): 25 to 38 s each on one H100.", "r²SCAN+rVV10 search for a lower electronic state in our DFT code, 3 runs (72 atoms): 184 to 246 s each on 16 vCPUs (AMD EPYC 9755).", "screened hybrid single point in our DFT code (72 atoms): 23 s on one H200.", "screened hybrid single point with a search for a lower electronic state in our DFT code, 3 runs (72 atoms): 30 to 57 s each on one H100.", "rev-vdW-DF2 single point in our DFT code (72 atoms): 17 s on 16 vCPUs (AMD EPYC).", "rev-vdW-DF2 relaxation with a search for a lower electronic state in our DFT code, 3 runs (72 atoms): 83 to 193 s each on 16 vCPUs (AMD EPYC 9755).", "r²SCAN+rVV10 spin–orbit single point in our DFT code (72 atoms): 10 s on one H200.", "r²SCAN+rVV10 spin–orbit single point with a search for a lower electronic state in our DFT code, 3 runs (72 atoms): 10 to 22 s each on one H100."]}